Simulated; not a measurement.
{"material": "amorphous Al₆₀Ti₄₀ oxide", "nominal_atomic_percent": {"Al": 22.22, "O": 62.96, "Ti": 14.81}, "how_its_cells_were_made": "The learned potential PET-MAD-S 1.6 cooled 6 melts of about 99 atoms (starting temperature 3000 to 3500 K) at 65 to 77 K/ps, with its pressure corrected to DFT's, to 45% of their starting temperature, and then to 300 K in a few ps. VASP, in r²SCAN+rVV10 without spin, then relaxed each glass's atoms and volume at 0 K. Springs kept the hot anions from pairing. So fast a quench leaves more disorder than a real glass has, and the composition may really crystallise or unmix.", "cell": "Number 5 of 6. One cell's values scatter about the glass's.", "atoms_in_the_cell": {"Al": 22, "O": 63, "Ti": 15}, "structure": {"method": "A learned potential's quench, last relaxed in r²SCAN+rVV10 by our DFT code.", "cubic_cell_side_angstrom": 10.319, "positions_angstrom": {"Al": [[4.08, 5.88, 3.92], [5.44, 9.33, 1.08], [9.02, 7.96, 2.09], [10.3, 4.15, 9.93], [0.81, 7.19, 6.96], [5.11, 0.76, 6.44], [8.51, 6.55, 8.51], [4.21, 4.05, 8.95], [0.18, 10.07, 0.48], [7.34, 8.58, 6.63], [7.91, 0.89, 6.36], [0.06, 2.92, 5.83], [9.14, 1.83, 8.64], [2.85, 9.75, 9.5], [4.06, 2.57, 4.12], [1.25, 1.33, 3.23], [6.69, 8.02, 3.6], [8.18, 9.63, 9.47], [6.01, 6.07, 1.85], [1.84, 1.96, 8.31], [10.15, 3.97, 2.93], [7.18, 4.38, 9.6]], "O": [[4.89, 0.92, 8.2], [9.73, 3.59, 1.22], [9.71, 0.34, 9.37], [3.72, 8.28, 8.75], [5.69, 7.65, 7.4], [6.56, 9.94, 10.19], [6.41, 2.21, 6.25], [2.29, 0.16, 7.92], [3.78, 1.45, 5.46], [8.02, 8.29, 8.31], [9.9, 5.58, 3.64], [7.89, 1.22, 1.81], [8.9, 9.59, 6.11], [10.05, 6.73, 1.14], [3.69, 4.21, 4.76], [3.91, 9.48, 6.12], [6.64, 4.95, 4.93], [1.41, 5.19, 9.96], [9.91, 7.09, 5.69], [4.49, 6.63, 5.55], [7.97, 2.66, 9.82], [2.42, 6.48, 7.09], [2.43, 6.57, 4.06], [0.66, 0.71, 1.79], [0.16, 8.13, 3.21], [10.32, 7.01, 8.5], [9.2, 2.02, 6.89], [2.31, 6.84, 1.34], [7.2, 7.47, 5.22], [5.91, 9.52, 2.79], [0.43, 2.69, 4.01], [8.3, 9.18, 3.47], [6.49, 10.03, 6.03], [2.94, 3.39, 7.89], [2.38, 1.23, 9.93], [5.81, 3.36, 9.04], [5.78, 2.4, 3.65], [8.88, 4.99, 9.31], [8.9, 4.02, 5.5], [0.34, 2.77, 8.93], [7.61, 0.71, 8.23], [8.28, 3.58, 3.16], [5.51, 7.55, 0.72], [3.42, 3.39, 0.24], [6.81, 4.59, 1.06], [4.77, 5.0, 7.4], [1.12, 4.38, 6.18], [7.92, 5.91, 6.95], [1.35, 1.82, 6.5], [1.08, 0.09, 4.5], [1.31, 8.75, 6.25], [5.33, 6.96, 3.28], [4.35, 5.09, 2.24], [9.02, 9.03, 0.7], [4.08, 5.65, 9.8], [1.38, 8.9, 10.15], [6.73, 6.07, 9.13], [1.53, 4.6, 2.34], [7.58, 6.98, 2.38], [2.98, 1.89, 2.84], [5.34, 1.7, 0.75], [3.84, 9.93, 0.7], [8.12, 1.39, 4.6]], "Ti": [[7.33, 0.44, 3.26], [1.16, 6.53, 2.89], [10.18, 8.95, 4.95], [8.62, 5.73, 5.11], [7.91, 3.06, 1.51], [0.97, 7.02, 10.25], [3.84, 7.86, 6.83], [2.22, 0.23, 6.08], [2.81, 4.68, 6.45], [3.57, 1.6, 0.98], [2.87, 4.96, 1.11], [6.15, 1.45, 9.33], [5.13, 7.03, 9.33], [6.03, 5.9, 6.47], [7.08, 3.09, 4.79]]}}, "density": {"method": "The volume that VASP's r²SCAN+rVV10 gave after the learned potential's quench.", "known_error": "It was 4% from the measured density (root mean square) in 45 oxide glasses and dense films.", "g_per_cm3": 3.51}, "thermal_conductivity": {"method": "Calculated by the harmonic theory of Allen and Feldman, in r²SCAN+rVV10 without spin, by our plane-wave PAW DFT code. That relaxed the cell's atoms again at its volume, to 0.003 eV/Å, and found its force constants by perturbation theory, at 500 eV and Γ. They were interpolated to 4×4×4 wavevectors, with the long-ranged forces of the Born charges. A mode's diffusivity sums its couplings to the others by the heat flux, and we gave that sum's delta function a Gaussian's standard deviation of 1.4 meV, which is four spacings of the lower half of the modes. The modes have Bose–Einstein statistics, and the structure is frozen at every temperature. Anharmonicity, the long free paths of sound waves, any electrons' heat and a film's interfaces are left out.", "known_error": "It usually reads low, and it failed its check on films. For about 55 bulk oxide glasses at room temperature, it gave a median 0.8 of the measured value, and 0.65 to 1.1 for eight in ten. About a quarter of those were measured as diffusivities, which we multiplied by our own heat capacities. For 19 oxide and nitride films the median was 0.8 too, but that range was 0.5 to 1.6, and it predicted the changes between one laboratory's films no better than assuming none. In–Zn and In–Ga–Zn oxides read 0.45 to 0.75, and no oxide of Hf or Zr could be checked. Other temperatures are nearly unchecked, and the cold values can be much lower still, as Si₃N₄'s was at 100 K.", "at_300_k_w_per_m_k": 1.37, "along_x_y_and_z_at_300_k_w_per_m_k": [1.39, 1.38, 1.35], "by_temperature_w_per_m_k": {"100 K": 0.541, "150 K": 0.845, "200 K": 1.08, "250 K": 1.25, "300 K": 1.37, "400 K": 1.53, "500 K": 1.63, "600 K": 1.68}}, "dielectric_response": {"method": "Perturbation theory in r²SCAN+rVV10 by our DFT code, on a shifted 2×2×2 mesh, with the ions' part from the harmonic modes at Γ. One soft mode can dominate that part in a cell.", "known_error": "These weren't themselves checked against measurements. In 356 oxide cells both constants were a median 2% above those of a method in VASP, whose static constant erred by about 25% against measured oxides. That one was 1.6 to 1.8 times too high for five of nine films with much La or Zr, and only 0.4 to 0.6 of the four highest measured constants, those of Nb₂O₅, SrTa₂O₆, LaLuO₃ and a bismuth borate.", "electronic_dielectric_constant": 3.87, "static_dielectric_constant": 14.3, "mean_born_charges_e": {"Al": 3.06, "O": -2.15, "Ti": 4.52}}, "run_times": ["r²SCAN+rVV10 relaxation, perturbation theory with a field and Allen–Feldman sums in our DFT code (100 atoms): 358 s on 16 vCPUs (AMD EPYC)."]}